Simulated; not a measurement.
{"formula": "Cu2NiGeO4", "space_group": "P2/m", "property": "band gap", "method": {"name": "HSE06, without phonons or spin–orbit coupling", "program": "dft", "known_error": "In our tests on 44 magnetic insulators of 3d metals, HSE06 missed the measured gap, mostly an edge of absorption, by 0.7 eV on average, and was usually too wide."}, "notes": ["Whether the gap is direct is judged in the zone of the magnetic cell, which is twice as large as the crystal's primitive cell and folds its bands.", "The remaining notes are on the crystal's structure and ground state.", "r²SCAN binds monovalent Cu in oxides too weakly against divalent Cu and the metal, by about 0.1 eV for each Cu atom in our test against measurement. So it makes Cu₂O unstable against CuO and Cu, though the real one is stable.", "r²SCAN+U can choose the wrong magnetic order, or give one to a crystal that really has none."], "values": {"band_gap_eV": 2.31, "gap_type": "indirect", "least_direct_gap_eV": 2.45, "sizes_of_the_largest_moments_within_atomic_spheres_μB": {"Ni": 1.69}}, "structure": {"cell": {"a": 5.168, "b": 2.938, "c": 5.985, "beta": 108.31}, "sites": [["Cu", "1a", 0, 0, 0], ["Cu", "1e", 0.5, 0.5, 0], ["Ni", "1f", 0, 0.5, 0.5], ["Ge", "1g", 0.5, 0, 0.5], ["O", "2m", 0.1328, 0, 0.3251], ["O", "2n", 0.4137, 0.5, 0.6767]], "relaxed_in": "r²SCAN+U (U = 2.4 eV on Ni)", "starting_structure": "a guess, made by putting other elements into another crystal's structure, and relaxing or resizing it with learned potentials"}, "ground_state": {"method": "r²SCAN+U", "program": "dft", "energy_above_hull_meV_per_atom": 6, "band_gap_eV": 1.16, "magnetic_order": "antiferromagnetic"}, "run_times": {"this_property": ["HSE06 single point with band energies (16 atoms, 48 k-points, bands at 5 k-points, spin-polarised): 63 s on 16 vCPUs (AMD EPYC)."]}}